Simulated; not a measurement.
{"formula": "C10H13N5O4", "space_group": "P2_1", "property": "Bader charges", "method": {"name": "r²SCAN+rVV10, with Bader's analysis of the density", "program": "our DFT code", "known_error": "In our tests on over 100 crystals, our DFT code's and VASP's mean charges of an element differed by 0.01 e in the median, and by about 0.3 e at most, in perchlorates, where our DFT code's match a calculation with all the electrons."}, "notes": ["Sites are numbered by element in the order of the structure's list, and are given only where an element's atoms differ by 0.05 e or more.", "A Bader charge is not an oxidation state: in a salt it's usually smaller, and in an alloy it also counts how the atoms share the space.", "Our own script averages the atoms' charges, and gives any maximum of the density on a bond between two like atoms of a non-metal or metalloid to those atoms.", "The remaining notes are on the crystal's structure and ground state.", "In a crystal of molecules, the gap in r²SCAN+rVV10 was typically 35 to 45% narrower than by G₀W₀ in our tests."], "values": {"mean_charges_e": {"C": 0.66, "H": 0.2, "O": -1.22, "N": -0.86}, "charges_of_unlike_sites_e": {"C1": 0.55, "C2": 0.49, "C3": 1.98, "C4": 1.42, "C5": 0.42, "C6": 0.73, "C7": 0.01, "C8": 0.38, "C9": 0.57, "C10": 0.07, "H1": 0.64, "H2": 0.06, "H3": 0.53, "H4": 0.1, "H5": 0.05, "H6": 0.63, "H7": 0.04, "H8": 0.14, "H9": 0.04, "H10": 0.05, "H11": 0.07, "H12": 0.15, "H13": 0.03, "O1": -1.19, "O2": -1.24, "O3": -1.24, "O4": -1.19, "N1": -0.69, "N2": -1.35, "N3": -0.1, "N4": -0.85, "N5": -1.31}, "mean_basin_volumes_Å3": {"C": 7.8, "H": 5.3, "O": 17.6, "N": 12.4}}, "structure": {"cell": {"a": 4.394, "b": 11.339, "c": 11.431, "beta": 90.91}, "sites": [["C", "2a", 0.0354, 0, 0.4183], ["C", "2a", 0.1881, 0.9588, 0.3103], ["C", "2a", 0.3285, 0.7061, 0.9679], ["C", "2a", 0.3273, 0.78, 0.7661], ["C", "2a", 0.3657, 0.8605, 0.2921], ["C", "2a", 0.3407, 0.2965, 0.8873], ["C", "2a", 0.3541, 0.4558, 0.2895], ["C", "2a", 0.3483, 0.3684, 0.0885], ["C", "2a", 0.446, 0.7598, 0.3693], ["C", "2a", 0.4527, 0.3685, 0.2003], ["H", "2a", 0.0089, 0.1723, 0.397], ["H", "2a", 0.0995, 0.9425, 0.4913], ["H", "2a", 0.0728, 0.6405, 0.8313], ["H", "2a", 0.1149, 0.3358, 0.8852], ["H", "2a", 0.2128, 0.4958, 0.5926], ["H", "2a", 0.1859, 0.1825, 0.5743], ["H", "2a", 0.1784, 0.5137, 0.2532], ["H", "2a", 0.1871, 0.4337, 0.0562], ["H", "2a", 0.2651, 0.4107, 0.3661], ["H", "2a", 0.3045, 0.6841, 0.3436], ["H", "2a", 0.3874, 0.7823, 0.4594], ["H", "2a", 0.333, 0.2101, 0.8469], ["H", "2a", 0.4529, 1.0097, 0.6809], ["O", "2a", 0.1273, 0.1169, 0.4467], ["O", "2a", 0.2191, 0.6435, 0.0433], ["O", "2a", 0.2189, 0.7712, 0.6657], ["O", "2a", 0.2403, 0.2336, 0.6411], ["N", "2a", 0.1768, 0.0216, 0.2093], ["N", "2a", 0.2351, 0.7045, 0.8532], ["N", "2a", 0.339, 0.9693, 0.1297], ["N", "2a", 0.4518, 0.871, 0.1793], ["N", "2a", 0.4431, 0.2877, 0.0072]], "relaxed_in": "r²SCAN+rVV10", "starting_structure": "a measured one from the Crystallography Open Database"}, "ground_state": {"method": "r²SCAN+rVV10", "program": "our DFT code", "energy_above_hull_meV_per_atom": 232, "magnetic_order": "none"}, "notes_on_the_results": {"notes": ["The remaining notes are on the crystal's structure and ground state.", "Its volume ends 5% smaller than in the measured structure from which it began. The calculation leaves out thermal and zero-point expansion."]}, "run_times": {"this_property": ["Our DFT code, r²SCAN+rVV10 single point with Bader charges (64 atoms, 84 k-points): 60 s on 16 vCPUs (Intel Xeon)."]}}